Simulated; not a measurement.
{"formula": "Y3RuSi3", "space_group": "C2/m", "property": "vacancy", "of": {"defect": "Ru vacancy", "charge": 0}, "method": {"name": "r²SCAN supercell, relaxed in a fixed cell", "program": "dft", "known_error": "In 25 pure metals the vacancy's energy was 0.3 eV from the measured one on average and up to 1.1 eV off; no alloy or metallic compound was checked, and of magnetic compounds only two oxides, whose O vacancies were 0.3 and 0.9 eV too high."}, "notes": ["It is in a ferromagnetic supercell of 70 atoms that repeats every 10.6 Å.", "In the compound the chemical potential of Ru is at most its element's, and wherever it is lower, the vacancy costs less by as much."], "caution": "Some of these results are doubtful; see the notes after them.", "structure": {"cell": {"a": 10.62, "b": 4.224, "c": 13.585, "beta": 111}, "sites": [["Y", "4i", 0.0213, 0, 0.3761], ["Y", "4i", 0.103, 0, 0.9209], ["Y", "4i", 0.2452, 0, 0.2279], ["Ru", "4i", 0.2525, 0, 0.5857], ["Si", "4i", 0.3601, 0, 0.4571], ["Si", "4i", 0.3901, 0, 0.9251], ["Si", "4i", 0.4475, 0, 0.7614]], "relaxed_in": "r²SCAN", "starting_structure": "a calculated one from the Alexandria database"}, "values": {"formation_energy_with_its_atom_put_in_its_element_eV": 2.52, "the_same_with_no_atom_moved_eV": 2.76, "element_as": "hcp Ru (space group P6_3/mmc)", "change_of_net_moment_muB": null}, "ground_state": {"method": "r²SCAN", "program": "dft", "energy_above_hull_meV_per_atom": 0, "magnetic_order": "ferromagnetic", "kind_of_order_is_decided_in_this_method": false}, "notes_on_the_results": {"notes": ["Relaxing moves the nearest atoms: 4 Si by between 0.06 Å inwards and 0.19 Å outwards.", "It changes the crystal's net moment by −3.27 μB. The supercell loses most of its net moment, so a lone defect's effect on the moment may be very different.", "A learned potential (PET-OMat) gave DFT its first guess, and found no other low minimum by pushing the atoms around this vacancy.", "The remaining notes are on the crystal's structure and ground state.", "Learned potentials relaxed some other structures of this formula and put them higher, and DFT didn't calculate them, so one may still be lower.", "The magnetic order is undecided, since the lowest states are too close to rank with confidence. DFT often gives a metal weak moments that the real one lacks, so this one's may not be real."]}, "run_times": {"this_property": ["The learned potential PET-OMat, relaxations of a supercell with a vacancy (69 atoms, 1 defect position): 24 s on 16 vCPUs (AMD EPYC).", "r²SCAN relaxation in a fixed cell, 2 runs (18 k-points, spin-polarised): 4.7 min (69 atoms, 5 steps) and 5.5 min (70 atoms, 6 steps) on 16 vCPUs (AMD EPYC).", "r²SCAN single point, 4 runs (spin-polarised): from 14 s (14 atoms, 90 k-points) to 10 min (69 atoms, 108 k-points) on 16 vCPUs, summing to 16 min.", "Together these used 7.2 vCPU-hours.", "Its runs, timed or not, include those on the perfect crystal, but not any shared ones behind its element's energy."]}}